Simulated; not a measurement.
{"title": "On bare α-Al₂O₃(0001), BBr₃ converts the oxide: one Al atom leaves with Br ligands, and the rest of the reagent stays", "sort": "conversion", "process": "A model of a step in thermal atomic layer etching. Materials and reagents are varied systematically, so this pair needn't be a known or workable etch.", "surface": "bare α-Al₂O₃(0001). The reacting atom is one of the top Al atoms, chosen for its low coordination. It starts with 3 O as neighbours.", "notation": "Each energy is that of its equation's right side less the left, so it's negative where energy is released. What isn't in square brackets is a gas.", "series": [{"series": "On oxides, BBr₃ converts the oxide: a metal atom leaves with Br ligands, and the rest of the reagent stays", "what_changes": "the surface", "here": "bare α-Al₂O₃(0001)"}], "method": {"slab": "The slab was cut from the bulk crystal, with 4 Al–O₃–Al layers, of which the lowest is held. Its back is bare and relaxed. For this record DFT relaxed all but the 35 held atoms of the slab's 140 (Al₅₆O₈₄), in a periodic cell of 12.58 by 12.58 Å at 120° (1.37 nm²) that is 27.5 Å high.", "dft": "Plane-wave PAW DFT in our DFT code, with a cutoff of 570 eV (around which the plane waves fade out), the Γ point alone, Gaussian smearing of 0.02 eV and a dipole correction. Each gas is one molecule in a box, at the same cutoff. Structures were converged on r²SCAN+rVV10's own forces, to 0.03 eV/Å unless a doubt says otherwise, by our optimiser, in which a learned potential only chooses the next point. Each energy is then a single point with a search for lower electronic states, magnetic ones included. The values in HSE06-D3(BJ), rev-vdW-DF2, RPBE and ωB97M-V are such single points on r²SCAN+rVV10's structures, and not those methods' own minima or saddles. RPBE has no dispersion term, so can put a state that dispersion binds, as it does a large adsorbed molecule, far too high.", "search": "Each changed surface was searched with the potential PET-MAD-S 1.6, learned from r²SCAN without spin, with D3(BJ) added, in 432 relaxations from random starts, short hot dynamics, ligands placed anew and hops of anions. Only forms in which every ligand is whole and bonded to some metal atom or the new centre, and no other metal atom has moved by over 1.6 Å, were counted. Those counts include a deeper search, from new starts and with more moves of anions, for the surface with 1 B in place of its Al atom. Molecules' shapes and spins were searched with the learned potential OrbMol-v2. DFT relaxed the lowest one or few of each, and its own lowest is given. A lower form may exist."}, "known_errors": ["This sort of step hasn't been checked against measurements on surfaces.", "A search with twice the effort and another seed led DFT to a form of one of the changed surfaces over 0.1 eV lower in 11 of 46 repeated cases (by up to 1.33 eV). Those repeats were made without any deeper search. On halides, slabs with 1.5 to 2.1 times the atoms changed 12 cases' energies by 0.076 eV on average (2.1% of their mean size), and by at most 0.22. VASP, on the same structures and where it found the same total moments, changed 26 cases' energies by 0.035 eV on average (1.3% of their mean size), and by at most 0.18. A finer k-mesh changed 24 cases' energies by 0.007 eV on average (0.2% of their mean size), and by at most 0.08.", "With two or more ligands on the atom, one search alone can miss a far lower form. ", "Molecules and crystals passed our check of the changes between like cases, against measured or tabulated enthalpies, which include the vibrations that these energies lack. r²SCAN+rVV10's mean errors, with their shares of the enthalpies' mean size, were 0.17 eV (5%) for 19 sublimations of halides, 0.10 eV (9%) for 13 gaseous dimers and adducts, 0.31 eV (33%) for 9 gas reactions that each exchange two to four F for Cl (half of it from InF₃ alone) and 0.33 eV (35%) for 4 reactions that form gaseous acetylacetonates. In the first two groups its values mostly lie above the enthalpies. On r²SCAN+rVV10's structures the four shares were 4, 8, 50 and 52% in HSE06-D3(BJ); 11, 10, 39 and 46% in rev-vdW-DF2; 43, 42, 41 and 53% in RPBE; 4, 5, 35 and 24% in ωB97M-V.", "Energies are electronic ones, extrapolated to no smearing, with no zero-point, thermal or entropy terms and no spin–orbit coupling. They hold for this slab and coverage, and the slab's size wasn't varied for this case.", "These are differences between minima. No barrier was calculated, nor any decomposition of the ligands, and each gas is the one written molecule, though some would condense or form larger ones.", "A conversion counts from the free reagent and the bare surface, so it includes the binding of all that stays. The merely adsorbed reagent may lie far lower, so a negative value doesn't show that the oxide is etched."], "values": [{"quantity": "energy of the conversion", "definition": "[the starting surface] + BBr₃ → [the surface with 1 B in place of its Al atom] + AlBr₃", "eV": {"r²SCAN+rVV10": -1.92, "HSE06-D3(BJ)": -1.81, "rev-vdW-DF2": -1.97, "RPBE": -2.23, "ωB97M-V": -2.03}, "agreement": "The 4 methods with dispersion agree on the sign, and span 0.22 eV, or 11% of r²SCAN+rVV10's value. RPBE, without dispersion, has the same sign as r²SCAN+rVV10."}], "states": {"about": "All of these are r²SCAN+rVV10's, unless a key names another method. An atom's number is its place in the cell, and a bonded neighbour is any atom within about 1.3 times the sum of the covalent radii. A slab's gap and edges are those of the whole thin slab at its k-points, surface states and underside included, so they aren't the material's own. Where a molecule has no bound empty level, its LUMO is a state of its box. The dipole is the whole cell's, and is positive where its positive end is on top. Numbers differ from state to state. Positions are those of the reacting atom, its ligands and their bonded neighbours, or of the atoms around a vacancy, with the vacuum along +z.", "each": [{"state": "the starting surface", "formula": "Al₅₆O₈₄", "bonded_neighbours_Å": {"Al139": "O130 1.69, O126 1.69, O118 1.69"}, "bonds_that_tie_it_to_the_surface_Å": {"Al139": [1.69, 1.69, 1.69]}, "bader_charges_e": {"Al139": 2.55}, "gap_eV": {"r²SCAN+rVV10": 5.37, "HSE06-D3(BJ)": 6.18}, "band_edges_from_the_vacuum_eV": {"r²SCAN+rVV10": {"highest_filled": -6.65, "lowest_empty": -1.28}, "HSE06-D3(BJ)": {"highest_filled": -7.37, "lowest_empty": -1.19}}, "dipole_e_Å": 0.01, "positions_Å": "O118 10.56 3.56 12.62; O126 8.71 5.81 12.62; O130 7.69 3.08 12.62; Al139 8.98 4.15 12.76"}, {"state": "BBr₃", "formula": "BBr₃", "bonded_neighbours_Å": {"B1": "Br4 1.90, Br3 1.90, Br2 1.90"}, "bader_charges_e": {"B1": 1.73, "Br4": -0.58}}, {"state": "the surface with 1 B in place of its Al atom", "formula": "Al₅₅BO₈₄", "bonded_neighbours_Å": {"B140": "O126 1.39, O118 1.39, O130 1.39"}, "bonds_that_tie_it_to_the_surface_Å": {"B140": [1.39, 1.39, 1.39]}, "bader_charges_e": {"B140": 2.43}, "gap_eV": {"r²SCAN+rVV10": 5.4, "HSE06-D3(BJ)": 6.23}, "band_edges_from_the_vacuum_eV": {"r²SCAN+rVV10": {"highest_filled": -6.85, "lowest_empty": -1.45}, "HSE06-D3(BJ)": {"highest_filled": -7.59, "lowest_empty": -1.37}}, "dipole_e_Å": -0.15, "positions_Å": "O118 10.28 3.66 12.52; O126 8.76 5.52 12.52; O130 7.91 3.27 12.52; B140 8.98 4.15 12.57"}, {"state": "AlBr₃", "formula": "AlBr₃", "bonded_neighbours_Å": {"Al1": "Br4 2.22, Br3 2.22, Br2 2.22"}, "bader_charges_e": {"Al1": 2.34, "Br2": -0.78, "Br3": -0.78, "Br4": -0.78}, "homo_lumo_gap_eV": {"r²SCAN+rVV10": 5.58, "HSE06-D3(BJ)": 6.14}, "positions_Å": "Al1 8.40 7.67 7.59; Br2 6.44 6.99 6.78; Br3 9.19 6.76 9.46; Br4 9.55 9.24 6.53"}]}, "run_times": ["r²SCAN+rVV10 relaxation in our DFT code, with the learned potential PET-MAD choosing the steps, 2 runs (140 atoms): 36 to 46 s each on 16 vCPUs (AMD EPYC).", "r²SCAN+rVV10 single point in our DFT code, with a search for lower electronic states, 2 runs (140 atoms): 47 to 68 s each on 16 vCPUs (AMD EPYC).", "search for low forms with the learned potential PET-MAD and D3(BJ), 4 runs (140 to 142 atoms): 1,704 to 5,005 s each on 16 vCPUs (AMD EPYC, Intel Xeon).", "search for low forms with the learned potential PET-MAD and D3(BJ) (140 atoms): 2,277 s on 32 vCPUs (Intel Xeon).", "rev-vdW-DF2 single point in our DFT code, with a search for lower electronic states, 2 runs (140 atoms): 32 to 83 s each on 16 vCPUs (AMD EPYC, Intel Xeon).", "RPBE single point in our DFT code, with a search for lower electronic states, 2 runs (140 atoms): 20 to 43 s each on 16 vCPUs (AMD EPYC).", "HSE06-D3(BJ) single point in our DFT code, with a search for lower electronic states, 2 runs (140 atoms): 15 to 16 s each on one H200.", "ωB97M-V single point in our DFT code, with a search for lower electronic states, 2 runs (140 atoms): 20 to 22 s each on one H200.", "search for a molecule's low forms with the learned potential OrbMol-v2, 2 runs (4 atoms): 11 to 13 s each on 8 vCPUs (AMD EPYC).", "r²SCAN+rVV10 relaxation of a molecule in our DFT code, with the learned potential OrbMol-v2 choosing the steps, 2 runs (4 atoms): 14 s each on 16 vCPUs (AMD EPYC).", "r²SCAN+rVV10 single point of a molecule in our DFT code, with a search for lower electronic states, 2 runs (4 atoms): 29 to 34 s each on 8 vCPUs (AMD EPYC).", "rev-vdW-DF2 single point of a molecule in our DFT code, with a search for lower electronic states, 2 runs (4 atoms): 20 to 21 s each on 8 vCPUs (AMD EPYC).", "RPBE single point of a molecule in our DFT code, with a search for lower electronic states, 2 runs (4 atoms): 10 s each on 8 vCPUs (AMD EPYC).", "HSE06-D3(BJ) single point of a molecule in our DFT code, with a search for lower electronic states (4 atoms): 11 s on one H200.", "ωB97M-V single point of a molecule in our DFT code, with a search for lower electronic states, 2 runs (4 atoms): 12 to 15 s each on one H200.", "HSE06-D3(BJ) single point of a molecule in our DFT code, with a search for lower electronic states (4 atoms): 9 s on one H100."]}